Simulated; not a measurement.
{"material": "amorphous SiO₂/largely crystalline HfO₂ with an oxide layer of 75% Sr and 25% Nb", "family": "dipole layers between amorphous silica and largely crystalline hafnia", "design": {"dopant": "Nb", "codopant": "Sr", "share": 75}, "added_cations_1e14_per_cm2": {"Nb": 1.81, "Sr": 5.44}, "method": "Learned potentials made this structure. NEP89 quenched the two films, and PET-MAD relaxed them, and then, with every mass set to 25 u, melted the middle of the stack at 5000 K, held it at 3200 K for 4.5 ps, cooled it to 1400 K in 9 ps and then to 100 K, and relaxed it. r²SCAN at 500 eV (PAW, Γ point, dipole correction) then relaxed it for up to 12 steps, towards 0.12 eV/Å. Atoms tagged 0 stayed where the potentials put them, and those tagged 2 moved as one body. The undoped stacks' and crystalline oxides' values were calculated beforehand in the DFT code, with the same PAW files. A threshold shift is the vacuum step of a blank, which is the same stack with a layer of HfO₂, less this stack's.", "check_against_measurements": "This method missed its check: for six elements, differences between mean shifts were 0.32 V off, where 0.25 was allowed and predicting no change gives 0.44. That supports a large change's direction, and not its size. The other quantities are unchecked. No measured shift was compared for Nb. Measured with Sr alone, in other stacks: the most negative of five caps of unknown dose (Kirsch et al., Applied Physics Letters, 2008), whose shifts were 0.25 to 0.6 V in size (Sivasubramani et al., VLSI Symposium 2007).", "limits": "There is no silicon channel, gate metal or fixed charge, and the layer was put at the interface by hand. The potentials have no explicit long-range electrostatics. PET-MAD's energies favour large dipoles more than r²SCAN's do, so it probably exaggerates differences between layers. The slab's free faces can set its gap. The melt's height is fixed by an assumed volume for each oxide, which the added thickness mostly repeats.", "note": "This is one small glass. Its step scatters from glass to glass by 0.6 to 1.2 V, depending on the layer, so only the mean of many is a prediction. A state's shares are as the DFT code divides it among the atoms, and another division would give other shares.", "zero_of_the_shifts": "The blank only adds HfO₂ to HfO₂, which should shift nothing, yet its vacuum step lies 0.26 ± 0.05 V from that of the stack with no layer, for an unknown cause. So the zero of these shifts is unsure by about that much, and those from the blank were mostly more negative than the measured ones.", "threshold_shift_of_all_cells_V": {"mean": -0.974, "standard_error": 0.083, "cells": 128, "mean_from_the_stack_with_no_layer": -0.709}, "r2SCAN": {"vacuum_step_hafnia_less_silica_eV": 1.504, "slab_gap_eV": 2.702, "highest_filled_state_shares": {"O": 0.93, "Si": 0.0, "Hf": 0.05, "Sr": 0.0, "Nb": 0.01}, "lowest_empty_state_shares": {"O": 0.66, "Si": 0.29, "Hf": 0.0, "Sr": 0.05, "Nb": 0.0}, "threshold_shift_V": -2.932, "largest_force_left_eV_per_angstrom": 0.07, "dopants": {"Nb": {"effective_coordination_number": 4.67, "oxygen_bond_angstrom": 1.917, "share_of_its_oxygens_on_Si": 0.3, "share_of_its_oxygens_on_Hf": 0.6}, "Sr": {"effective_coordination_number": 5.32, "oxygen_bond_angstrom": 2.531, "share_of_its_oxygens_on_Si": 0.75, "share_of_its_oxygens_on_Hf": 0.29}}, "Si_O_Si_bridges": 41, "oxygens_on_one_Si": 14, "O_O_bonds": 0}, "structure_from_the_learned_potentials": {"cell_angstrom": [10.5, 10.5, 29.0], "elements": "O Si Si Si O O O Si O O O Si Si O Si O Si Si Si O Si O O Si O O O Si Si O O O O O Si O O Si O O Si O O O O Si O O Si O O O O Si O Si O O O Si Si O O Si O O O O O O O O O O O O O O O Hf O O O Hf O O O Hf O O Hf O Hf O O O O Hf O O O Hf O O Hf O O Hf Hf Hf O O O Hf O Hf O O O O O Hf Hf Hf Hf O O O Hf Hf O O Hf O O O Hf Hf Hf O Hf O O O O Sr Nb O O Sr Sr O O O Nb O Sr Sr O O O O Sr", "tags": "0011110000011011100100011010011000111010011111001101010011111000110111101221211111121212122121112112222112212112212122121212211112221222112122211111111111111111111", "positions_angstrom": [[3.377, 3.662, 5.71], [4.443, 4.417, 6.694], [6.784, 6.123, 8.916], [0.686, 9.869, 13.123], [7.328, 7.39, 12.752], [9.137, 5.581, 16.52], [4.053, 10.207, 8.159], [3.452, 9.07, 7.156], [10.32, 10.194, 5.524], [0.429, 7.787, 6.807], [9.6, 4.135, 7.022], [2.546, 4.842, 11.605], [5.274, 0.752, 8.63], [0.727, 4.237, 5.066], [6.324, 1.393, 13.972], [6.3, 10.322, 9.542], [0.672, 7.45, 11.104], [1.226, 7.245, 8.155], [0.24, 4.218, 8.14], [6.954, 10.486, 14.567], [5.361, 7.169, 6.638], [0.87, 9.965, 7.979], [9.397, 2.346, 5.033], [8.193, 7.476, 11.432], [0.585, 1.361, 9.882], [4.699, 8.564, 6.252], [8.001, 1.139, 11.051], [9.644, 3.925, 5.435], [10.428, 0.563, 8.654], [0.967, 8.847, 11.831], [8.938, 0.006, 9.0], [4.219, 6.012, 6.571], [7.773, 5.666, 7.666], [6.551, 6.678, 5.646], [0.318, 2.766, 10.661], [4.993, 2.113, 9.7], [10.042, 3.668, 9.494], [0.819, 9.331, 6.478], [2.7, 4.726, 13.166], [2.749, 7.837, 7.994], [1.814, 3.294, 5.913], [7.57, 6.644, 10.18], [1.753, 0.553, 13.073], [4.875, 7.94, 13.992], [5.153, 1.052, 13.003], [10.453, 4.573, 16.422], [6.019, 4.172, 6.301], [0.948, 5.666, 8.252], [7.786, 10.305, 10.146], [6.056, 1.418, 7.437], [9.992, 1.498, 7.4], [9.711, 6.927, 11.635], [1.41, 1.772, 5.502], [4.767, 3.737, 9.648], [2.364, 9.515, 6.028], [7.235, 5.285, 6.156], [10.156, 3.536, 15.272], [1.615, 3.567, 11.086], [0.564, 7.795, 9.517], [8.839, 1.399, 12.437], [6.276, 7.148, 13.99], [4.112, 3.984, 8.219], [5.928, 7.349, 8.166], [10.37, 1.303, 5.819], [6.186, 4.633, 9.419], [9.923, 2.572, 11.987], [1.483, 3.366, 7.511], [8.177, 9.014, 10.967], [1.8, 6.258, 11.216], [5.883, 2.348, 15.222], [3.938, 4.522, 10.781], [8.346, 4.826, 5.04], [0.135, 1.297, 18.365], [3.471, 5.23, 22.15], [10.47, 10.479, 22.147], [8.756, 1.323, 20.316], [6.97, 7.758, 21.959], [3.426, 3.938, 18.149], [7.039, 4.266, 18.176], [3.452, 7.906, 19.839], [5.198, 6.591, 20.271], [1.729, 1.354, 20.368], [5.158, 9.094, 20.0], [10.471, 3.756, 23.535], [1.709, 9.098, 20.281], [8.719, 2.462, 23.907], [8.754, 3.894, 19.972], [1.72, 1.093, 22.429], [3.218, 1.309, 18.296], [5.22, 7.715, 23.915], [3.471, 3.755, 23.532], [8.715, 9.819, 16.529], [5.222, 1.092, 22.429], [0.02, 6.59, 18.457], [1.784, 6.56, 20.272], [0.185, 9.261, 18.211], [3.469, 2.504, 21.946], [8.908, 0.127, 18.446], [8.741, 9.124, 19.91], [1.724, 4.903, 23.966], [3.47, 10.477, 22.143], [8.72, 6.348, 22.446], [1.72, 2.462, 23.9], [7.958, 1.773, 18.009], [1.783, 5.331, 18.562], [8.721, 10.159, 23.963], [10.471, 5.232, 22.154], [6.947, 8.094, 19.847], [10.469, 9.012, 23.542], [1.697, 0.012, 18.828], [5.207, 1.286, 20.247], [5.22, 2.461, 23.901], [10.463, 2.508, 21.948], [8.658, 5.444, 18.634], [5.221, 4.902, 23.965], [10.482, 7.995, 19.886], [10.461, 7.759, 21.96], [8.718, 7.716, 23.921], [6.951, 6.754, 18.339], [6.969, 2.506, 21.947], [3.14, 2.176, 15.577], [8.72, 1.095, 22.432], [7.033, 2.645, 19.56], [5.223, 6.344, 22.443], [6.972, 3.754, 23.534], [7.132, 7.742, 15.339], [3.489, 6.517, 18.273], [5.236, 3.872, 19.958], [4.936, 0.007, 18.489], [3.47, 9.011, 23.538], [6.972, 5.231, 22.151], [1.722, 10.158, 23.96], [10.431, 2.708, 19.806], [5.219, 10.157, 23.961], [1.718, 7.716, 23.913], [8.722, 4.904, 23.967], [5.267, 5.323, 18.567], [3.503, 2.683, 19.826], [6.971, 9.01, 23.541], [1.687, 3.85, 19.966], [1.721, 6.345, 22.443], [6.971, 10.477, 22.147], [3.468, 7.755, 21.958], [8.686, 6.64, 20.309], [6.058, 5.591, 14.16], [3.705, 10.114, 14.237], [4.482, 2.825, 16.606], [9.664, 0.112, 12.94], [3.277, 9.282, 18.292], [7.494, 4.133, 15.38], [1.477, 2.736, 13.951], [5.04, 4.643, 16.469], [5.123, 10.028, 16.45], [1.375, 5.406, 16.384], [6.916, 9.451, 16.105], [6.878, 9.646, 18.238], [3.655, 5.97, 14.947], [7.694, 2.707, 8.35], [5.54, 1.974, 17.903], [0.856, 8.979, 14.441], [10.477, 4.051, 18.024], [7.766, 2.089, 13.439], [10.203, 7.9, 16.156]]}, "structure_after_r2SCAN": {"cell_angstrom": [10.5, 10.5, 29.0], "elements": "O Si Si Si O O O Si O O O Si Si O Si O Si Si Si O Si O O Si O O O Si Si O O O O O Si O O Si O O Si O O O O Si O O Si O O O O Si O Si O O O Si Si O O Si O O O O O O O O O O O O O O O Hf O O O Hf O O O Hf O O Hf O Hf O O O O Hf O O O Hf O O Hf O O Hf Hf Hf O O O Hf O Hf O O O O O Hf Hf Hf Hf O O O Hf Hf O O Hf O O O Hf Hf Hf O Hf O O O O Sr Nb O O Sr Sr O O O Nb O Sr Sr O O O O Sr", "tags": "0011110000011011100100011010011000111010011111001101010011111000110111101221211111121212122121112112222112212112212122121212211112221222112122211111111111111111111", "positions_angstrom": [[3.377, 3.662, 5.71], [4.443, 4.417, 6.694], [6.792, 6.121, 8.913], [0.885, 9.736, 13.183], [7.375, 7.276, 12.737], [9.484, 5.233, 16.607], [4.053, 10.207, 8.159], [3.452, 9.07, 7.156], [10.32, 10.194, 5.524], [0.429, 7.787, 6.807], [9.6, 4.135, 7.022], [2.61, 4.791, 11.627], [5.31, 0.718, 8.645], [0.727, 4.237, 5.066], [6.606, 1.134, 14.088], [6.342, 10.333, 9.596], [0.731, 7.381, 11.112], [1.226, 7.245, 8.155], [0.24, 4.218, 8.14], [7.332, 10.249, 14.62], [5.361, 7.169, 6.638], [0.87, 9.965, 7.979], [9.397, 2.346, 5.033], [8.242, 7.407, 11.435], [0.633, 1.35, 9.856], [4.699, 8.564, 6.252], [8.136, 1.067, 11.13], [9.644, 3.925, 5.435], [10.428, 0.563, 8.654], [1.069, 8.739, 11.859], [8.94, 0.016, 9.008], [4.219, 6.012, 6.571], [7.773, 5.666, 7.666], [6.551, 6.678, 5.646], [0.396, 2.747, 10.664], [5.043, 2.112, 9.673], [10.075, 3.645, 9.504], [0.819, 9.331, 6.478], [2.786, 4.633, 13.178], [2.749, 7.837, 7.994], [1.814, 3.294, 5.913], [7.601, 6.615, 10.162], [2.009, 0.363, 13.12], [5.042, 7.663, 14.148], [5.464, 0.775, 13.084], [10.778, 4.2, 16.503], [6.019, 4.172, 6.301], [0.948, 5.666, 8.252], [7.833, 10.274, 10.207], [6.116, 1.352, 7.45], [9.992, 1.498, 7.4], [9.758, 6.845, 11.59], [1.41, 1.772, 5.502], [4.794, 3.734, 9.639], [2.364, 9.515, 6.028], [7.235, 5.285, 6.156], [10.446, 3.169, 15.353], [1.722, 3.528, 11.01], [0.599, 7.78, 9.532], [9.032, 1.309, 12.498], [6.465, 6.918, 14.066], [4.112, 3.984, 8.219], [5.928, 7.349, 8.166], [10.37, 1.303, 5.819], [6.204, 4.624, 9.386], [10.054, 2.523, 12.007], [1.483, 3.366, 7.511], [8.231, 8.944, 10.956], [1.845, 6.181, 11.201], [6.165, 2.035, 15.355], [4.009, 4.521, 10.788], [8.346, 4.826, 5.04], [0.503, 0.908, 18.451], [3.856, 4.809, 22.232], [10.854, 10.058, 22.228], [9.14, 0.917, 20.39], [7.354, 7.336, 22.041], [3.758, 3.547, 18.247], [7.408, 3.874, 18.264], [3.835, 7.514, 19.925], [5.576, 6.197, 20.348], [2.134, 0.944, 20.434], [5.542, 8.7, 20.084], [10.855, 3.335, 23.617], [2.093, 8.702, 20.343], [9.103, 2.041, 23.989], [9.134, 3.489, 20.052], [2.105, 0.671, 22.511], [3.583, 0.947, 18.314], [5.604, 7.293, 23.997], [3.856, 3.333, 23.614], [9.081, 9.472, 16.588], [5.606, 0.67, 22.511], [0.397, 6.202, 18.538], [2.162, 6.159, 20.349], [0.562, 8.869, 18.282], [3.853, 2.082, 22.028], [9.284, -0.262, 18.541], [9.108, 8.72, 19.973], [2.109, 4.481, 24.048], [3.855, 10.055, 22.225], [9.105, 5.927, 22.528], [2.104, 2.041, 23.982], [8.267, 1.341, 18.1], [2.14, 4.938, 18.661], [9.105, 9.738, 24.045], [10.856, 4.811, 22.236], [7.318, 7.687, 19.937], [10.854, 8.59, 23.624], [2.077, -0.381, 18.896], [5.569, 0.88, 20.321], [5.605, 2.04, 23.983], [10.847, 2.086, 22.03], [9.03, 5.046, 18.732], [5.605, 4.48, 24.047], [10.861, 7.598, 19.975], [10.846, 7.337, 22.042], [9.102, 7.294, 24.003], [7.324, 6.352, 18.423], [7.354, 2.084, 22.029], [3.45, 1.831, 15.617], [9.104, 0.674, 22.514], [7.399, 2.255, 19.649], [5.607, 5.922, 22.525], [7.356, 3.333, 23.616], [7.403, 7.479, 15.35], [3.853, 6.124, 18.349], [5.591, 3.484, 20.05], [5.332, -0.374, 18.58], [3.855, 8.589, 23.62], [7.357, 4.809, 22.233], [2.106, 9.736, 24.042], [10.802, 2.304, 19.908], [5.604, 9.736, 24.043], [2.102, 7.294, 23.995], [9.107, 4.482, 24.049], [5.646, 4.934, 18.668], [3.874, 2.277, 19.92], [7.355, 8.588, 23.623], [2.041, 3.455, 20.053], [2.105, 5.923, 22.525], [7.356, 10.056, 22.228], [3.853, 7.334, 22.04], [9.069, 6.239, 20.388], [6.31, 5.346, 14.189], [3.954, 9.907, 14.357], [4.742, 2.441, 16.759], [9.9, 0.04, 12.942], [3.678, 8.904, 18.37], [7.72, 3.885, 15.51], [1.797, 2.524, 14.044], [5.356, 4.261, 16.57], [5.498, 9.795, 16.505], [1.718, 5.008, 16.437], [7.278, 9.184, 16.159], [7.228, 9.228, 18.276], [3.942, 5.626, 15.102], [7.708, 2.652, 8.446], [5.872, 1.644, 18.023], [1.009, 8.808, 14.474], [10.828, 3.667, 18.093], [7.982, 1.952, 13.535], [10.56, 7.55, 16.25]]}, "run_times": ["melt and quench of 2 cells with the learned potential PET-MAD, 64 runs (163 atoms): 3,030 to 8,620 s each on 4 vCPUs (AMD EPYC, Intel Xeon).", "r²SCAN relaxation, 128 runs (163 atoms): 146 to 1,236 s each on 16 vCPUs (AMD EPYC, Intel Xeon).", "HSE06 single point, 4 runs (163 atoms): 432 to 804 s each on 16 vCPUs (AMD EPYC)."]}